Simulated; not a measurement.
{"formula": "BaAgTeF", "space_group": "P4/nmm", "property": "surface energy and band edges", "of": {"face": "(1 0 0)", "termination": "BaAgTeF, with BaAgTeF at 2.26 Å beneath it as cut"}, "method": {"name": "r²SCAN+rVV10 on a slab, with HSE06 for the band edges that are marked so", "program": "dft", "known_error": "In our tests on ten faces, ionisation energies were on average 0.4 eV off in HSE06 and 0.8 in r²SCAN, and up to 1.1 and 1.7 too low (MgO), and seven faces' affinities 0.3 and 0.4 eV off on average, and up to 0.9 and 1.2; the surface energy is untested."}, "notes": ["The band edges are the crystal's own, and leave out the face's states in the gap.", "The cut breaks 9.3 Ba–Te (3.58 Å), 4.6 Ag–Te (2.88 Å) and 4.6 Ba–F (2.66 Å) bonds per nm², besides 4.6 Ag–Ag (3.20 Å) contacts, for the two new faces together.", "The slab is bare and stoichiometric. A learned potential (PET-OMat) chose its cut and starting positions, from which r²SCAN+rVV10 relaxed it, with its middle held. A reconstruction may have been missed.", "The remaining notes are on the crystal's structure and ground state.", "r²SCAN+rVV10 puts Cu's and Ag's filled d levels too high, so such a compound's gap is typically 0.6 to 1.1 eV too narrow, and can close.", "With spin–orbit coupling a gap in r²SCAN+rVV10 is usually too narrow, so it needn't be nearer the real one than the gap without."], "structure": {"origin_choice": 2, "cell": {"a": 4.529, "c": 9.544}, "sites": [["Ag", "2a", 0.75, 0.25, 0], ["Ba", "2c", 0.25, 0.25, 0.3538], ["Te", "2c", 0.25, 0.25, 0.8129], ["F", "2b", 0.75, 0.25, 0.5]], "relaxed_in": "r²SCAN+rVV10", "starting_structure": "a calculated one from the Materials Project", "slab": {"atoms": 40, "thickness_A": 22.6, "surface_cell": {"a": 4.53, "b": 9.54, "gamma": 90.0}}}, "values": {"surface_energy_J_per_m2": 0.68, "ionisation_energy_eV": 3.91, "electron_affinity_eV": 1.82, "ionisation_energy_hse06_eV": 4.15, "electron_affinity_hse06_eV": 1.63, "gap_at_face_eV": 1.64, "filled_surface_states_above_valence_top_eV": 0.34, "empty_surface_states_below_conduction_bottom_eV": 0.12, "tensile_surface_stress_averaged_over_directions_N_per_m": 0.0, "outer_atoms_move_out_from_slab_middle_A": {"Ag": -0.48, "Ba": -0.15, "Te": 0.2, "F": -0.07}}, "ground_state": {"method": "r²SCAN+rVV10", "program": "dft", "energy_above_hull_meV_per_atom": 0, "magnetic_order": "none"}, "notes_on_the_results": {"notes": ["The values leave out spin–orbit coupling, which takes the crystal's gap from 2.09 to 1.89 eV, and can move both band edges."]}, "run_times": {"this_property": ["The learned potential PET-OMat, first guess at the structure, which DFT may not use (8 atoms): 11 s on 4 vCPUs (AMD EPYC).", "The learned potential PET-OMat, screening and relaxations of candidate slabs, 3 runs (at most 128 atoms): from 30 s (1 face) to 4.0 min (12 faces) on 16 vCPUs (AMD EPYC), summing to 5.1 min.", "r²SCAN+rVV10 relaxation in a fixed cell, 2 runs (8 k-points, cell with vacuum, 6 steps): 69 s (24 atoms) and 2.9 min (32 atoms) on 4 vCPUs (Intel Xeon).", "r²SCAN+rVV10 relaxation in a fixed cell, 6 runs (8 k-points, cell with vacuum): from 32 s (48 atoms, 5 steps) to 76 s (40 atoms, 6 steps) on 16 vCPUs, summing to 4.2 min.", "r²SCAN+rVV10 single point, 9 runs: from 5 s (8 atoms, 80 k-points) to 2.8 min (32 atoms, 10 k-points, cell with vacuum) on 4 vCPUs, summing to 6.7 min.", "r²SCAN+rVV10 single point, 6 runs (cell with vacuum): from 14 s (24 atoms, 10 k-points) to 34 s (40 atoms, 10 k-points) on 16 vCPUs (Intel Xeon), summing to 2.6 min.", "r²SCAN+rVV10 single point with band energies (48 atoms, 10 k-points, bands at 18 k-points, cell with vacuum): 5 s on one H100 GPU.", "r²SCAN+rVV10 single point with band energies (8 atoms, 75 k-points, bands at 1 k-point): 5 s on 4 vCPUs (AMD EPYC 9R45).", "r²SCAN+rVV10 single point with band energies, 3 runs (40 atoms, bands at 18 k-points, cell with vacuum): from 45 s to 66 s (both of those: 10 k-points) on 16 vCPUs (Intel Xeon), summing to 2.7 min.", "HSE06 single point with band energies (8 atoms, 75 k-points, bands at 2 k-points): 25 s on 16 vCPUs (Intel Xeon).", "HSE06 single point, 4 runs (cell with vacuum): from 44 s to 99 s (both of those: 24 atoms, 6 k-points) on 16 vCPUs (Intel Xeon), summing to 4.8 min.", "Together these used 6.0 vCPU-hours and 5 s of an H100.", "These runs were for 4 cuts of its faces together."]}}